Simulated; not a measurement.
{"formula": "BaAl(BO3)F2", "space_group": "P-62c", "property": "piezoelectric response", "method": {"name": "r²SCAN, from the Berry phases and stresses of strained cells, the Born charges and the vibrations at Γ, at 0 K", "program": "dft", "known_error": "In our tests of r²SCAN on three crystals like wurtzite, d₃₃ was 2 to 20% from the measured one, and a soft crystal's coefficients, or those whose electrons' and atoms' parts largely cancel, can be much further off."}, "notes": ["The coefficients are the independent ones of one domain, in Voigt's notation, with x along a and y in the plane of a and b. e is for a held strain, and d for a free crystal.", "The remaining notes are on the crystal's structure and ground state.", "The gap in r²SCAN is typically 20 to 30% too narrow, by our tests."], "structure": {"cell": {"a": 4.887, "c": 9.372}, "sites": [["Ba", "2a", 0, 0, 0], ["Al", "2c", "1/3", "2/3", 0.25], ["B", "2d", "2/3", "1/3", 0.25], ["O", "6h", 0.3829, 0.0555, 0.25], ["F", "4f", "1/3", "2/3", 0.0538]], "relaxed_in": "r²SCAN", "starting_structure": "a calculated one from the Materials Project"}, "values": {"largest_longitudinal_e_C_per_m2": 0.13, "largest_longitudinal_d_pC_per_N": 1.6, "largest_shear_d_pC_per_N": 3.1, "size_of_hydrostatic_d_pC_per_N": 0.0, "largest_longitudinal_g_mV_m_per_N": 20.0, "largest_thickness_coupling_k2_percent": 0.1, "largest_shear_thickness_coupling_k2_percent": 0.5, "largest_clamped_film_e31f_C_per_m2": 0.2, "largest_harvesting_figure_GPa": 0.5, "e_C_per_m2": {"e11": 0.13}, "d_pC_per_N": {"d11": 1.6}, "elastic_constants_GPa": {"C11": 165, "C12": 78.9, "C13": 41.3, "C33": 97.8, "C44": 42.5}}, "ground_state": {"method": "r²SCAN", "program": "dft", "energy_above_hull_meV_per_atom": 0, "magnetic_order": "none"}, "notes_on_the_results": {"notes": ["The longitudinal e is largest in size along a, at +0.13 C/m². Of that, −0.26 comes from the electrons with the atoms held, and +0.39 from the atoms' shifts, to which the vibration at 515 cm⁻¹ (55% Al and 38% O, by kinetic energy) gives +0.22.", "A plate's most nearly longitudinal thickness vibration has a coupling k² of up to 0.1%, with the plate's normal along a. Along it, the static permittivity with the cell held is 8.7, and the stiffness against stretching is 165 GPa. A shear thickness vibration's k² is up to 0.5%, with the normal along the lattice's [1 −1 0]. Its motion is along (x, y, z) = (0.50, 0.87, 0.00), with an e of 0.13 C/m² in size and a stiffness at zero field of 43.2 GPa. The static permittivity along that normal is 8.7.", "In a film that its substrate holds in the plane, the transverse coefficient e₃₁,f, which is the charge on its faces for a stretch in the plane, is up to 0.20 C/m² in size, with the film's normal along a. With that normal, e₃₁,f is −0.20 C/m² for a stretch along (x, y, z) = (0.00, 1.00, 0.00), against −0.03 for one across that. Of the −0.20, +0.38 comes from the electrons with the atoms held, and −0.58 from the atoms' shifts, to which the vibration at 515 cm⁻¹ (55% Al and 38% O, by kinetic energy) gives −0.32. The harvesting figure e₃₁,f²/ε is up to 0.5 GPa, with the normal along a, where the film's relative permittivity is 8.7.", "In size, the largest longitudinal d is 1.6 pC/N, along a. The largest voltage coefficient g of a plate with electrodes on its faces, which is d over the free crystal's permittivity, both along its normal, is 20.0 mV m/N, along a. The largest shear coefficient of any cut is 3.1 pC/N in size, with the field along the lattice's [1 −1 0], and the shear in a plane that contains the field. The crystal isn't polar, so an equal pressure on all sides gives no polarisation."]}, "run_times": {"this_property": ["r²SCAN DFPT Γ-point phonons, permittivity and Born charges with their ground state (16 atoms, 75 k-points, further k-points of its own for the field's response): 27 s on 16 vCPUs (AMD EPYC).", "r²SCAN single point with Berry-phase polarisation, 5 runs (16 atoms, 75 k-points): 15 to 38 s each on 4 vCPUs (AMD EPYC), summing to 2.1 min.", "Together these used 15 vCPU-minutes."]}}